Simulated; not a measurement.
{"film": "Ni", "face": "Ni(111)", "precursor": "Ni(acac)2", "co_reactants": ["Zn(C2H5)2"], "abbreviations": {"Hacac": "acetylacetone (enol), C5H8O2", "acac": "acetylacetonate, C5H7O2"}, "about": "A calculated cycle of thermal atomic layer deposition (ALD), in growth on one face of the film itself, so it says nothing of nucleation on another material. Its values are calculated, and use a measurement only where they say so. The precursor and the process may never have been tried, and volatility wasn't calculated. * marks an adsorbed species, (g) a gas and (s) a solid. Formulas show which atoms are joined, and no multiple bonds.", "caveat": "In rev-vdW-DF2's tests of this slab with Cl, CO and an adatom, a finer k-mesh than the energies' moved an energy of adsorption by up to 0.01 eV (0.8%), a wider cell (where the site was the same) by 0.007 eV (0.4%), and more held layers by 0.01 eV (0.6%), where the percentages are of those energies' mean size. r²SCAN+rVV10 makes the clean slab a stronger magnet than rev-vdW-DF2 does (0.81 μB an atom against 0.65), and can stand apart on it: counted from CH₄ and H₂, it puts a C atom 0.48 eV higher, against at most 0.13 on the pure metals without spin.", "series": ["Thermal ALD on Ni(111) with Zn(C2H5)2, in which the metal's precursor changes", "Thermal ALD on Ni(111) from Ni(acac)2, in which the co-reactant changes", "Thermal ALD from Ni(acac)2 and Zn(C2H5)2, in which the film or its face changes"], "conditions": "Ni(acac)2 at 10 Pa for 2 s, then Zn(C2H5)2 at 100 Pa for 10 s, each followed by 5 s in vacuum.", "method": {"slab": "The slab was cut from the crystal at rev-vdW-DF2's lattice (a = 3.497 Å), and is 6.1 Å thick, with its lowest 50% of atoms held. It's a magnet in rev-vdW-DF2, with up to 0.7 μB on an atom, and the learned potentials that proposed its structures take no spin.", "dft": "Plane-wave PAW DFT in our DFT code. Each adsorbed fragment and each step was calculated alone on a slab about 11 to 14 Å wide. Learned potentials proposed poses and paths, and rev-vdW-DF2 gave the structures and the adsorbates' harmonic vibrations. r²SCAN+rVV10, optB88-vdW and RPBE are single points on those. optB88-vdW is close kin to rev-vdW-DF2, so their agreement shows little. RPBE has no dispersion, and can leave a molecule unbound on those structures, which acts as a false barrier to its landing, so its kinetics means little for bulky precursors.", "network": "The steps were listed by rule: the loss of each ligand, the scissions of small fragments, chosen transfers of H and of ligands, and the ways to volatile products. A step outside that list may be faster. A metal complex or silane that any of our cycles doses is taken only in the pose in which it lands, even where a step makes it on the face. Some have a form that is lower by 0.2 to about 2 eV, so such a step can be far too slow. A larger ligand breaks down only by the one or two routes that a rough search with the learned potential PET-MAD found easiest, and takes H in one order. That choice matters: for one Ru precursor, adding other cycles' carbon fragments cut the growth 7 to 600 times, and the precursor's own deposition thousands of times. The co-reactant by itself runs on all this cycle's steps, which depend on the precursor's ligands, so its own deposit, and whether growth counts as self-limited, can differ greatly between cycles on one face.", "rates": "Harmonic transition-state theory, on the adsorbates' own modes less a saddle's lowest, with those under 50 cm⁻¹ raised to that, and ideal gases with their full entropy. There's no tunnelling, and equivalent paths count once. Diffusion and a molecule's landing in its adsorbed state are assumed to have no barrier. An atom joins or leaves a solid, with no barrier, as a bare adatom. On a flat face a lone one usually lies well above the solid, so the last ligand may leave more easily at a real step or island. A metal atom can also do so with one of the face's O, as at a kink, and in a further run with one halogen. Either can give etching, which may or may not be real. Where DFT's layers of a compound film's own elements, or of Al or Zn, gather into islands, atoms also pass straight between those and the solids, which can speed etching as well as growth, though a step's values are a lone adatom's. Other atoms first have to leave theirs.", "simulation": "Our own mean-field rate equations, with 15 sites a nm² and nothing fitted to measurements, ran from the clean face for up to 100 cycles. Residues can go on building up for thousands, so even a growth that isn't marked as still changing may later fall, or stop. By-products never return, one with a metal, Si or B but no C or H leaves no faster than its vapour pressure in that functional allows (where it isn't also a reactant, and the calculated solids and 100 Pa of O2 can make it up; RPBE's is often many powers of ten above the others', and can give false etching), and the face keeps its structure. In a cycle, residues stay on top and block the face, and a solid that their chemical potentials favour is only noted. The precursor was also run by itself, on the steps that all its cycles on this face share, and once more with its metal's carbides, nitrides, oxides and phosphides free to grow and one atomic layer of the film within reach. Any carbon of its own can also become graphite, with no barrier, in a third such run, and in no other. In those three its own O, and its N except on a nitride, are crowded as its other fragments are. No other solid has a surface of its own, so the model can miss the growth of an oxide that ends a real window. The cycles ended sooner only where they repeated exactly, or were very slow to integrate. Any others are marked as still changing if their deposit varied by over 5% plus 0.005 atoms a nm² in the last 30, unless they swing. A swing's mean can depend on the time steps. Bare foreign adatoms that are under 1e-20 a site name no solid, unless the face also holds islands of them, or bare carbon chains.", "crowding": "A fragment's binding weakens as in DFT's layers of it, or of one with the same two or more atoms other than H, and steeply beyond the densest, which a small cell can make too sharp for a large ligand. Any other, and NH3, is raised by the layer's spreading pressure times its van der Waals footprint, and if it's volatile by at most its binding. Any attraction in DFT's layers is left out, unless single atoms gather into islands. A gas with a calculated vapour pressure counts as volatile above 1e-4 Pa, a sharp switch that can itself start or stop the growth. Only this cycle's own layers lend their curves, so another cycle on this face may crowd the same fragment differently. A molecule that may lie on top of the layer takes almost no room, so one that evaporates slowly can pile up past a layer. A metal complex's saddle is raised as its reactants are, and any other by the mean of its two sides. There are no hydrogen bonds between unlike species, so NH3 and H2O are hindered too much. In 5678 of our rev-vdW-DF2 calculations of a fragment or a saddle in a layer of another, made after this rule was chosen, the mean rise was 0.52 eV, and 0.80 eV by this rule, whose mean error was 0.50 eV (77% of the rises' mean size). 40% of those layers were of O, CO, Cl or F, and 75% on pure metals. A full layer can jam, since a step's products need their whole size in it, which can give a false lack of growth. Growth can be very sensitive to those sizes: making one residue 7% smaller cut one cycle's a hundredfold, and giving fragments that differ only in H their own sizes, in place of one, moved some onsets by over 200 K, in several functionals alike. The model also assumes that H crowds only H, that bare metal atoms crowd only each other, that a co-reactant's own O, N, halogen, Si, B, Al or Zn species crowd only each other (but for O beside a halide or oxide precursor), and that all the rest crowd each other. In DFT's layers those groups do crowd each other. The assumption stands in for a real layer's defects and for reactions on top of it, so the groups' amounts can add up to more than a real face holds. One further run has a single group. Where a layer was calculated in two cells, and its lone fragment binds more strongly in the wider one than in the narrower, that gain is left out, as is any smaller repulsion."}, "checks_against_measurements": ["This model missed our pass mark against published processes (70% of each outcome right, and temperatures within 50 K, better than guessing their median and 75% in order). So did an earlier version, whose cases guided its changes. It ran at its own doses, on flat faces, and is fitted to no case, but wasn't built blind to any. Growth counted, self-limited or not, at any temperature that the paper tried, unless one foreign solid stayed favoured. The figures are rev-vdW-DF2's. Its new cases are too few for a pass. Of 6 processes that grew the metal, it grew it in 3, but all of those are just old cases with one more dose. In 6 that grew an oxide or a nitride, it grew no metal, but nothing else either. For 7 precursors, its temperatures of decomposition were a mean 219 K from the published ones (42% of the absolute temperature; +162 K with its sign), or 120 K (23%; +40 K) if their carbon can become graphite, against 85 K for guessing their median. Many of the published ones are only upper bounds, and one is disputed. On the old cases, which are no test of the changes, it grew the metal in 19 of the 24 that did (RPBE in 4, and rev-vdW-DF2 in 2 if every adsorbate crowds every other), and wrongly in 3 of the 11 that didn't. It was off by 78 K (16%; +58 K) in 18 lowest reported temperatures of growth, against 47 K for guessing, and by 267 K (50%; +255 K) in 8 of decomposition, or 126 K (24%; +37 K) with graphite, against 86 K. Temperatures outside 50 to 650 °C count as those ends, and without graphite 9 of the 15 precursors didn't decompose below 650 °C. Most of the processes that grew the metal burn the ligands of Ru, Rh or Ir, and none confirms the model's growth from a chloride, or of a silicide or an aluminide.", "The model also missed our pass mark on published processes for Co, Cu, Ni, Pt, W and four nitrides, with no silicide or aluminide among them. They were listed beforehand, but the model was then changed after runs on closely related cycles, and a few weren't calculated. In rev-vdW-DF2 it grew the metal in 13 of 15 that did (7 if every adsorbate crowds every other, and 4 in RPBE), though two of those were only a Cu precursor's own decomposition. The count stayed at 13 until more of nitrogen's steps were added, which made it 14, but that came after these results had been seen, so the gain is no test. It grew the metal in just 2 of 12 more that had been set aside as poorer tests. It grew a conducting nitride in 2 of 10 that did, and only from 450 °C. Of 28 that gave an oxide, another nitride or nothing, it wrongly grew the conductor in 11 (4 with that crowding), and nothing in 14. With O₂ or O₃ as the only co-reactant, all 12 processes of Co, Cu, Ni and W really gave oxides, but it gave the metal in 7. It was off by a mean 122 K (23% of the absolute temperature; +89 K with its sign) in 11 lowest reported temperatures of growth, most of all on the nitrides, against 79 K for guessing their median. In 11 temperatures of decomposition, many only bounds and none on Cu or Ni, it was off by 264 K (51%; +264 K), or 135 K (26%; +84 K) with graphite, against 66 K. Those figures count as 650 °C the 2 that didn't grow below that, and the 7 that didn't decompose (1 with graphite).", "Against the tabulated enthalpies of 26 whole reactions of 12 precursors (halides, carbonyls and RuO₄), for each molecule of precursor, the mean absolute error was 1.57 eV (47% of the mean size) in rev-vdW-DF2, 1.59 (47%) in r²SCAN+rVV10, 1.94 (57%) in optB88-vdW and 1.76 (52%) in RPBE. Every one was too far uphill in every method, so the methods' spread doesn't show this error. VASP repeated three of them in all but RPBE, and was a further 0.05 to 0.36 eV uphill (2% to 13% of the error). In rev-vdW-DF2, 93 differences between them of over 0.3 eV (5.1 on average) were 15% off, and 95% had the right sign. So rev-vdW-DF2 missed our pass mark (0.5 eV and 15%). For 3 that burn two precursors' ligands, the mean absolute error was 5.53 eV (8.9% of the mean size) in rev-vdW-DF2, 4.46 (7.1%) in r²SCAN+rVV10, 5.67 (9.1%) in optB88-vdW and 4.88 (7.8%) in RPBE. So rev-vdW-DF2 missed our pass mark (the same).", "Against 15 barriers of small molecules on Ru, Rh, Ir and NiAl, derived from measurements (three are those of functionals that match molecular beams, one of them RPBE), the mean absolute error was 0.41 eV (46% of the mean size) in rev-vdW-DF2, 0.50 (55%) in r²SCAN+rVV10, 0.35 (39%) in optB88-vdW and 0.16 (18%) in RPBE. On average rev-vdW-DF2 put the 7 from the gas 0.56 eV (77%) too low, the 5 splittings on the surface 0.29 eV (31%) too low and the 3 recombinations 0.28 eV (22%) too high. In rev-vdW-DF2, 29 differences between them of over 0.2 eV (0.87 on average) were 58% off, and 86% had the right sign. So rev-vdW-DF2 missed our pass mark (0.2 eV and 25%, with differences under 50% off and 85% right in sign). RPBE met it. Trends between faces are barely tested. No measured case had a halogen, a precursor or a large ligand, or was on Mo or a silicide.", "Against 9 binding energies of H, O and small molecules on Ru, Rh and Ir, derived from measurements, the mean absolute error was 0.33 eV (29% of the mean size) in rev-vdW-DF2, 0.49 (43%) in r²SCAN+rVV10, 0.33 (29%) in optB88-vdW and 0.29 (25%) in RPBE. In rev-vdW-DF2, all of them were too strong. RPBE's error is mostly that of NH₃ and two alkanes, which it binds too weakly or not at all. In rev-vdW-DF2, 7 differences between them of over 0.2 eV (0.61 on average) were 25% off, and 100% had the right sign. So rev-vdW-DF2 missed our pass mark (0.2 eV and 25%, with differences under 50% off and 85% right in sign). Trends between faces are barely tested. No measured case had a halogen, a precursor or a large ligand, or was on Mo or a compound."], "this_network": {"fragments": 53, "steps": {"with a saddle": 75, "with no saddle on their lowest proposed path": 4}, "layers": 13}, "how_steps_are_given": "Each functional's list is the reaction energy and the barrier (electronic, in eV), and log10 of the rate constant per second at 200, 300 and 400 °C. All are for the bare face, and count from reactants that lie apart, so crowding changes them. A rate is the constant times each reactant's coverage, and a landing's is for one site at its dose's pressure. The bonds and the prefactor are rev-vdW-DF2's, and the prefactor goes with the electronic barrier at 300 °C. The lists of fastest steps rank only scissions, chosen transfers and desorption, and not additions or most other reverse steps, which may be faster.", "cycle": {"simulation": "rev-vdW-DF2's at 400 °C", "outcome": "no growth of Ni, with solid C favoured", "route": "A closed route for one unit of film, which doesn't run at any useful rate. It's pieced together from the commonest steps in any of that simulation's cycles, with a preference for taking up a co-reactant and for ordinary by-products.", "net": {"reaction": "Ni(acac)2(g) + 6 Zn(C2H5)2(g) → Ni(s) + 6 Zn(g) + 15 C2H4(g) + 4 CO(g) + 7 H2(g)", "electronic energy, and free energy at 200, 300 and 400 °C with each gas at 1 bar, in eV": {"rev-vdW-DF2": [19.31, 1.0, -2.32, -5.61], "r²SCAN+rVV10": [23.84, 5.52, 2.2, -1.09], "optB88-vdW": [18.55, 0.24, -3.08, -6.37], "RPBE": [16.15, -2.17, -5.48, -8.78]}, "agreement": "The functionals disagree on the sign at 300 °C, where they differ by up to 7.68 eV, or 235% of its mean size.", "by_other_methods": {"about": "Enthalpy at 298 K, partly from measurement. The gases and the solid's free atoms are in each method, in Gaussians, with rev-vdW-DF2's vibrations. The atoms condense by their elements' measured enthalpies of sublimation (CRC Handbook, 2000), and a compound forms from its elements in rev-vdW-DF2. It has no spin–orbit coupling, whose lowering of a heavy atom would put deposition further downhill. No rate or simulation uses it. Against the tabulated enthalpies of 12 reductions of gaseous halides and oxides by H₂, the mean absolute error was 0.46 eV (20% of the mean size) in ωB97M-V, 0.55 (23%) in ωB97M(2) and 0.35 (15%) in CCSD(T). So ωB97M-V missed our pass mark (0.5 eV and 15%). On the 26 reactions by which the slabs' methods were checked, the mean absolute error was 0.72 eV (21% of the mean size) in ωB97M-V, 0.85 (25%) in ωB97M(2) and 0.32 (9.4%) in CCSD(T). On the 3 that burn ligands, the mean absolute error was 1.68 eV (2.7% of the mean size) in ωB97M-V, 1.68 (2.7%) in ωB97M(2) and 0.32 (2.1%) in CCSD(T) (on the 1 that gave a value). No scored case had Rh or Ir. The double hybrid ωB97M(2) can break down on Ni and Co complexes: it gives 4.0 eV for Ni(CO)4 → Ni + 4 CO, over twice CCSD(T)'s 1.9. No scored case had Co.", "enthalpy_at_25_°C_eV": {"CCSD(T)": 17.6, "ωB97M-V": 16.88, "ωB97M(2)": 18.03}}}, "doses": [{"dose": "Ni(acac)2", "sum": "Ni(acac)2(g) → Ni(s) + 4 CO(g) + 7 H2(g) + 3 C2*", "steps": [{"step": "Ni(acac)2(g) → Ni(acac)2*", "rev-vdW-DF2": [-2.17, 0.0, 3.7, 3.7, 3.6], "r²SCAN+rVV10": [-2.93, 0.0, 3.7, 3.7, 3.6], "optB88-vdW": [-2.18, 0.0, 3.7, 3.7, 3.6], "RPBE": [1.53, 1.53, -20.2, -17.4, -15.4]}, {"step": "Ni(acac)2* → Ni(CH3C(O)CHC(CH2)O)(acac)* + H*", "rev-vdW-DF2": [-0.3, 0.44, 10.3, 10.9, 11.4], "r²SCAN+rVV10": [-0.62, 0.17, 13.0, 13.1, 13.1], "optB88-vdW": [-0.28, 0.49, 9.8, 10.5, 11.0], "RPBE": [-0.27, 0.43, 10.5, 11.1, 11.5], "bonds_at_the_saddle": "C–H 1.45 Å", "log10_prefactor": 14.8}, {"step": "Ni(CH3C(O)CHC(CH2)O)(acac)* → Ni(acac)* + CH3C(O)CHC(CH2)O*", "rev-vdW-DF2": [0.56, 0.98, 3.1, 5.0, 6.2], "r²SCAN+rVV10": [0.72, 1.06, 2.3, 4.2, 5.6], "optB88-vdW": [0.54, 0.96, 3.4, 5.2, 6.4], "RPBE": [-0.55, 0.63, 6.8, 8.0, 8.8], "bonds_at_the_saddle": "Ni–O 2.53 Å", "log10_prefactor": 13.6}, {"step": "Ni(acac)* → Ni(CH3C(O)CHC(CH2)O)* + H*", "rev-vdW-DF2": [-0.26, 0.46, 8.8, 9.4, 9.8], "r²SCAN+rVV10": [-0.41, 0.36, 9.8, 10.2, 10.5], "optB88-vdW": [-0.16, 0.6, 7.3, 8.1, 8.7], "RPBE": [0.6, 1.32, -0.3, 1.8, 3.3], "bonds_at_the_saddle": "C–H 1.45 Å", "log10_prefactor": 13.4}, {"step": "Ni(CH3C(O)CHC(CH2)O)* → Ni* + CH3C(O)CHC(CH2)O*", "rev-vdW-DF2": [0.57, 0.85, 4.1, 5.7, 6.8], "r²SCAN+rVV10": [0.6, 0.94, 3.2, 4.9, 6.1], "optB88-vdW": [0.65, 0.84, 4.2, 5.8, 6.8], "RPBE": [0.79, 0.92, 3.3, 5.0, 6.2], "bonds_at_the_saddle": "Ni–O 2.52 Å", "log10_prefactor": 13.1}, {"step": "CH3C(O)CHC(CH2)O* → CH2C(O)CHC(CH2)O* + H*", "times": "2", "rev-vdW-DF2": [-0.03, 0.59, 7.7, 8.6, 9.2], "r²SCAN+rVV10": [-0.01, 0.77, 5.8, 7.0, 7.9], "optB88-vdW": [0.06, 0.66, 7.0, 8.0, 8.7], "RPBE": [0.25, 0.73, 6.3, 7.4, 8.2], "bonds_at_the_saddle": "C–H 1.47 Å", "log10_prefactor": 13.8}, {"step": "CH2C(O)CHC(CH2)O* → CH2C(O)CHCO* + CH2*", "times": "2", "rev-vdW-DF2": [0.37, 0.98, 4.1, 5.8, 7.0], "r²SCAN+rVV10": [0.48, 1.06, 3.2, 5.1, 6.4], "optB88-vdW": [0.49, 1.02, 3.7, 5.4, 6.7], "RPBE": [0.43, 0.96, 4.3, 5.9, 7.1], "bonds_at_the_saddle": "C–C 2.04 Å", "log10_prefactor": 14.4}, {"step": "CH2C(O)CHCO* → CH2C(CH)O* + CO*", "times": "2", "rev-vdW-DF2": [-0.39, 0.61, 7.4, 8.5, 9.2], "r²SCAN+rVV10": [-0.12, 0.84, 4.9, 6.4, 7.5], "optB88-vdW": [-0.4, 0.62, 7.3, 8.4, 9.2], "RPBE": [-0.54, 0.52, 8.3, 9.2, 9.9], "bonds_at_the_saddle": "C–C 1.86 Å", "log10_prefactor": 13.8}, {"step": "CH2C(CH)O* → CH2CO* + CH*", "times": "2", "rev-vdW-DF2": [-0.19, 0.53, 8.0, 9.0, 9.7], "r²SCAN+rVV10": [0.01, 0.6, 7.3, 8.4, 9.2], "optB88-vdW": [-0.16, 0.54, 7.9, 8.9, 9.6], "RPBE": [-0.27, 0.49, 8.5, 9.4, 10.0], "bonds_at_the_saddle": "C–C 1.92 Å", "log10_prefactor": 13.7}, {"step": "CH2CO* → CHCO* + H*", "times": "2", "rev-vdW-DF2": [-0.42, 0.43, 10.0, 10.6, 11.0], "r²SCAN+rVV10": [-0.39, 0.49, 9.4, 10.1, 10.6], "optB88-vdW": [-0.33, 0.55, 8.8, 9.6, 10.2], "RPBE": [-0.35, 0.49, 9.4, 10.0, 10.5], "bonds_at_the_saddle": "C–H 1.39 Å", "log10_prefactor": 14.4}, {"step": "CHCO* → CO* + CH*", "times": "2", "rev-vdW-DF2": [-0.83, 0.31, 10.2, 10.8, 11.2], "r²SCAN+rVV10": [-0.58, 0.49, 8.3, 9.2, 9.8], "optB88-vdW": [-0.88, 0.3, 10.3, 10.9, 11.2], "RPBE": [-0.91, 0.24, 10.9, 11.4, 11.7], "bonds_at_the_saddle": "C–C 1.80 Å", "log10_prefactor": 13.5}, {"step": "CO* → CO(g)", "times": "4", "rev-vdW-DF2": [2.01, 2.01, -4.7, -1.1, 1.4], "r²SCAN+rVV10": [2.03, 2.03, -4.9, -1.3, 1.2], "optB88-vdW": [1.93, 1.93, -3.9, -0.4, 2.0], "RPBE": [1.48, 1.48, 1.0, 3.6, 5.4], "log10_prefactor": 16.5}, {"step": "CH2* → CH* + H*", "times": "2", "rev-vdW-DF2": [-0.38, 0.29, 10.8, 11.2, 11.5], "r²SCAN+rVV10": [-0.29, 0.35, 10.0, 10.6, 11.0], "optB88-vdW": [-0.36, 0.31, 10.5, 10.9, 11.3], "RPBE": [-0.33, 0.32, 10.4, 10.9, 11.3], "bonds_at_the_saddle": "C–H 1.67 Å", "log10_prefactor": 13.7}, {"step": "2 CH* → C2H2*", "times": "3", "rev-vdW-DF2": [-0.32, 0.75, 5.0, 6.5, 7.4], "r²SCAN+rVV10": [-0.52, 0.66, 6.0, 7.3, 8.1], "optB88-vdW": [-0.28, 0.78, 4.6, 6.1, 7.2], "RPBE": [-0.31, 0.78, 4.7, 6.2, 7.2], "bonds_at_the_saddle": "C–C 1.90 Å", "log10_prefactor": 13.0}, {"step": "C2H2* → CHC* + H*", "times": "3", "rev-vdW-DF2": [0.31, 1.13, 2.9, 4.8, 6.1], "r²SCAN+rVV10": [0.29, 1.13, 2.9, 4.8, 6.2], "optB88-vdW": [0.34, 1.17, 2.4, 4.4, 5.8], "RPBE": [0.39, 1.24, 1.7, 3.9, 5.3], "bonds_at_the_saddle": "C–H 1.77 Å", "log10_prefactor": 14.7}, {"step": "CHC* → C2* + H*", "times": "3", "rev-vdW-DF2": [0.51, 1.3, 1.0, 3.1, 4.7], "r²SCAN+rVV10": [0.42, 1.28, 1.2, 3.3, 4.8], "optB88-vdW": [0.53, 1.35, 0.4, 2.6, 4.2], "RPBE": [0.57, 1.35, 0.4, 2.7, 4.3], "bonds_at_the_saddle": "C–H 1.46 Å", "log10_prefactor": 14.5}, {"step": "2 H* → H2*, with no saddle by assumption", "times": "7", "note": "Many starts of H2* fell apart as they relaxed on the learned potential PET-MAD, so the simulation lets it split and rejoin with no saddle, beside any path that has one. DFT didn't test that.", "reaction_energy_eV": {"rev-vdW-DF2": 0.82, "r²SCAN+rVV10": 0.85, "optB88-vdW": 0.79, "RPBE": 0.76}}, {"step": "H2* → H2(g)", "times": "7", "rev-vdW-DF2": [0.26, 0.26, 11.8, 12.2, 12.4], "r²SCAN+rVV10": [0.35, 0.35, 10.9, 11.4, 11.7], "optB88-vdW": [0.2, 0.2, 12.5, 12.7, 12.9], "RPBE": [0.0, 0.0, 13.0, 13.1, 13.1], "log10_prefactor": 14.4}, {"step": "Ni* → Ni(s)", "reaction_energy_eV": {"rev-vdW-DF2": -1.17, "r²SCAN+rVV10": -1.26, "optB88-vdW": -1.11, "RPBE": -1.05}}]}, {"dose": "Zn(C2H5)2", "sum": "6 Zn(C2H5)2(g) + 3 C2* → 6 Zn(g) + 15 C2H4(g)", "steps": [{"step": "Zn(C2H5)2(g) → Zn(C2H5)2*", "times": "6", "rev-vdW-DF2": [-1.15, 0.0, 4.9, 4.8, 4.8], "r²SCAN+rVV10": [-1.48, 0.0, 4.9, 4.8, 4.8], "optB88-vdW": [-1.2, 0.0, 4.9, 4.8, 4.8], "RPBE": [0.25, 0.25, -1.7, -1.1, -0.7]}, {"step": "Zn(C2H5)2* → Zn(C2H5)* + C2H5*, with no saddle by assumption", "times": "6", "note": "Many starts of Zn(C2H5)2* fell apart as they relaxed on the learned potential PET-MAD, so the simulation lets it split and rejoin with no saddle, beside any path that has one. DFT didn't test that.", "reaction_energy_eV": {"rev-vdW-DF2": -0.9, "r²SCAN+rVV10": -0.8, "optB88-vdW": -0.83, "RPBE": -1.03}}, {"step": "Zn(C2H5)* → Zn* + C2H5*", "times": "6", "rev-vdW-DF2": [0.03, 0.73, 4.8, 6.1, 7.0], "r²SCAN+rVV10": [0.02, 0.7, 5.1, 6.3, 7.2], "optB88-vdW": [0.12, 0.75, 4.5, 5.8, 6.8], "RPBE": [0.61, 1.13, 0.5, 2.6, 4.0], "bonds_at_the_saddle": "Zn–C 2.18 Å", "log10_prefactor": 12.5}, {"step": "C2H5* → C2H4* + H*", "times": "12", "rev-vdW-DF2": [-0.36, 0.23, 11.4, 11.6, 11.8], "r²SCAN+rVV10": [-0.33, 0.29, 10.7, 11.0, 11.3], "optB88-vdW": [-0.3, 0.31, 10.4, 10.8, 11.1], "RPBE": [-0.17, 0.4, 9.6, 10.1, 10.5], "bonds_at_the_saddle": "C–H 1.47 Å", "log10_prefactor": 13.6}, {"step": "C2* + H* → CHC*", "times": "3", "rev-vdW-DF2": [-0.51, 0.79, 5.5, 6.9, 7.9], "r²SCAN+rVV10": [-0.42, 0.86, 4.7, 6.3, 7.4], "optB88-vdW": [-0.53, 0.82, 5.1, 6.6, 7.6], "RPBE": [-0.57, 0.78, 5.6, 7.0, 7.9], "bonds_at_the_saddle": "C–H 1.46 Å", "log10_prefactor": 13.8}, {"step": "CHC* + H* → CH2C*", "times": "3", "rev-vdW-DF2": [0.03, 0.87, 3.9, 5.5, 6.7], "r²SCAN+rVV10": [0.11, 0.86, 4.0, 5.6, 6.7], "optB88-vdW": [-0.08, 0.89, 3.7, 5.4, 6.5], "RPBE": [-0.16, 0.84, 4.2, 5.8, 6.9], "bonds_at_the_saddle": "C–H 1.34 Å", "log10_prefactor": 13.2}, {"step": "CH2C* + H* → CH2CH*", "times": "3", "rev-vdW-DF2": [0.34, 0.65, 6.4, 7.6, 8.5], "r²SCAN+rVV10": [0.26, 0.61, 6.8, 8.0, 8.8], "optB88-vdW": [0.33, 0.66, 6.2, 7.5, 8.4], "RPBE": [0.3, 0.65, 6.4, 7.6, 8.5], "bonds_at_the_saddle": "C–H 1.67 Å", "log10_prefactor": 13.3}, {"step": "CH2CH* + H* → C2H4*", "times": "3", "rev-vdW-DF2": [-0.02, 0.58, 7.2, 8.3, 9.1], "r²SCAN+rVV10": [-0.04, 0.58, 7.2, 8.4, 9.1], "optB88-vdW": [-0.08, 0.58, 7.1, 8.3, 9.1], "RPBE": [-0.13, 0.57, 7.3, 8.4, 9.2], "bonds_at_the_saddle": "C–H 1.75 Å", "log10_prefactor": 13.4}, {"step": "C2H4* → C2H4(g)", "times": "15", "rev-vdW-DF2": [1.1, 1.1, 5.0, 7.0, 8.3], "r²SCAN+rVV10": [1.29, 1.29, 3.0, 5.3, 6.9], "optB88-vdW": [1.01, 1.01, 5.9, 7.8, 9.0], "RPBE": [0.24, 0.24, 13.0, 13.1, 13.1], "log10_prefactor": 16.7}, {"step": "Zn* → Zn(g)", "times": "6", "rev-vdW-DF2": [1.52, 1.52, -1.9, 0.8, 2.7], "r²SCAN+rVV10": [1.83, 1.83, -5.2, -1.9, 0.4], "optB88-vdW": [1.49, 1.49, -1.6, 1.0, 2.9], "RPBE": [1.06, 1.06, 2.9, 4.8, 6.1], "log10_prefactor": 14.1}]}]}, "competing_reactions": {"fastest_steps_of_each_reactant_and_ligand": {"Ni(acac)2*": [{"step": "Ni(acac)2* → Ni(CH3C(O)CHC(CH2)O)(acac)* + H*", "values": "as above"}, {"step": "Ni(acac)2* → Ni(acac)* + acac*", "note": "Its lowest proposed path only rose, with no saddle, so the barrier is a lower bound for that path.", "rev-vdW-DF2": [0.31, 0.6, 7.4, 8.6, 9.4], "r²SCAN+rVV10": [0.21, 0.39, 9.7, 10.5, 11.1], "optB88-vdW": [0.26, 0.52, 8.3, 9.3, 10.0], "RPBE": [-0.87, 0.25, 11.2, 11.7, 12.1], "log10_prefactor": 13.9}, {"step": "Ni(acac)2* + H* → Ni(acac)* + Hacac*", "note": "Its top is the highest of several saddles.", "rev-vdW-DF2": [0.78, 1.18, 0.7, 3.1, 4.9], "r²SCAN+rVV10": [0.92, 1.28, -0.3, 2.3, 4.2], "optB88-vdW": [0.71, 1.09, 1.6, 3.9, 5.5], "RPBE": [-0.58, 0.56, 7.3, 8.6, 9.5], "bonds_at_the_saddle": "Ni–O 2.45 Å, O–H 0.99 Å", "log10_prefactor": 13.6}, {"step": "Ni(acac)2* → Ni(acac)2(g)", "rev-vdW-DF2": [2.17, 2.17, -2.7, 1.5, 4.3], "r²SCAN+rVV10": [2.93, 2.93, -10.7, -5.2, -1.3], "optB88-vdW": [2.18, 2.18, -2.7, 1.4, 4.3], "RPBE": [-1.53, 0.0, 13.0, 13.1, 13.1], "log10_prefactor": 20.6}], "Zn(C2H5)2*": [{"step": "Zn(C2H5)2* → Zn(C2H5)* + C2H5*", "note": "Its lowest proposed path had no saddle. Any further barrier is the height of a pose on that path over the lowest one.", "rev-vdW-DF2": [-0.9, 0.04, 11.6, 11.6, 11.7], "r²SCAN+rVV10": [-0.8, 0.06, 11.3, 11.4, 11.5], "optB88-vdW": [-0.83, 0.06, 11.3, 11.4, 11.5], "RPBE": [-1.03, 0.15, 10.4, 10.7, 10.8], "log10_prefactor": 12.0}, {"step": "Zn(C2H5)2* → Zn(C2H5)2(g)", "rev-vdW-DF2": [1.15, 1.15, 4.7, 6.7, 8.1], "r²SCAN+rVV10": [1.48, 1.48, 1.1, 3.8, 5.7], "optB88-vdW": [1.2, 1.2, 4.1, 6.3, 7.8], "RPBE": [-0.25, 0.0, 13.0, 13.1, 13.1], "log10_prefactor": 16.8}], "acac*": [{"step": "acac* → CH3C(O)CHC(CH2)O* + H*", "rev-vdW-DF2": [-0.05, 0.72, 7.3, 8.4, 9.2], "r²SCAN+rVV10": [-0.11, 0.85, 5.8, 7.2, 8.2], "optB88-vdW": [0.0, 0.74, 7.0, 8.2, 9.0], "RPBE": [0.05, 0.65, 7.9, 8.9, 9.7], "bonds_at_the_saddle": "C–H 1.47 Å", "log10_prefactor": 14.7}], "C2H5*": [{"step": "C2H5* → C2H4* + H*", "values": "as above"}, {"step": "C2H5* → CH3CH* + H*", "rev-vdW-DF2": [-0.27, 0.41, 9.8, 10.4, 10.8], "r²SCAN+rVV10": [-0.15, 0.5, 8.8, 9.6, 10.1], "optB88-vdW": [-0.22, 0.47, 9.2, 9.9, 10.4], "RPBE": [-0.19, 0.48, 9.1, 9.8, 10.3], "bonds_at_the_saddle": "C–H 1.61 Å", "log10_prefactor": 14.0}, {"step": "C2H5* → CH2* + CH3*", "rev-vdW-DF2": [0.04, 0.95, 4.1, 5.8, 7.0], "r²SCAN+rVV10": [0.05, 1.1, 2.6, 4.5, 5.9], "optB88-vdW": [0.13, 0.97, 3.9, 5.6, 6.8], "RPBE": [0.29, 1.07, 2.9, 4.7, 6.1], "bonds_at_the_saddle": "C–C 2.08 Å", "log10_prefactor": 14.2}]}, "the_precursor_alone": {"about": "One dose and purge of the precursor on the clean face at 400 °C, in rev-vdW-DF2's simulation.", "gases_given_off_less_taken_up_per_nm2": {"H2(g)": 11, "CO(g)": 6.3, "Ni(acac)2(g)": -1.6, "CH2CO(g)": 0.056}, "left_on_each_nm2": {"C2*": 4.7, "C*": 0.093}, "one_of_its_routes": "Ni(acac)2(g) → Ni(s) + 4 CO(g) + 7 H2(g) + 3 C2*", "steps": [{"step": "Ni(acac)2(g) → Ni(acac)2*", "values": "as above"}, {"step": "Ni(acac)2* → Ni(CH3C(O)CHC(CH2)O)(acac)* + H*", "values": "as above"}, {"step": "Ni(CH3C(O)CHC(CH2)O)(acac)* → Ni(acac)* + CH3C(O)CHC(CH2)O*", "values": "as above"}, {"step": "Ni(acac)* → Ni(CH3C(O)CHC(CH2)O)* + H*", "values": "as above"}, {"step": "Ni(CH3C(O)CHC(CH2)O)* → Ni* + CH3C(O)CHC(CH2)O*", "values": "as above"}, {"step": "CH3C(O)CHC(CH2)O* → CH2C(O)CHC(CH2)O* + H*", "times": "2", "values": "as above"}, {"step": "CH2C(O)CHC(CH2)O* → CH2C(O)CHCO* + CH2*", "times": "2", "values": "as above"}, {"step": "CH2C(O)CHCO* → CH2C(CH)O* + CO*", "times": "2", "values": "as above"}, {"step": "CH2C(CH)O* → CH2CO* + CH*", "times": "2", "values": "as above"}, {"step": "CH2CO* → CHCO* + H*", "times": "2", "values": "as above"}, {"step": "CHCO* → CO* + CH*", "times": "2", "values": "as above"}, {"step": "CO* → CO(g)", "times": "4", "values": "as above"}, {"step": "CH2* → CH* + H*", "times": "2", "values": "as above"}, {"step": "2 CH* → C2H2*", "times": "3", "values": "as above"}, {"step": "C2H2* → CHC* + H*", "times": "3", "values": "as above"}, {"step": "CHC* → C2* + H*", "times": "3", "values": "as above"}, {"step": "2 H* → H2*, with no saddle by assumption", "times": "7", "values": "as above"}, {"step": "H2* → H2(g)", "times": "7", "values": "as above"}, {"step": "Ni* → Ni(s)", "values": "as above"}]}, "by_thermodynamics": {"about": "Each reactant's most favourable overall reaction by itself or with the film, whatever its rate, among the calculated solids and this network's gases, by rev-vdW-DF2's free energy at 300 °C.", "Ni(acac)2": {"reaction": "Ni(acac)2(g) → Ni(s) + 9/2 C(s) + 2 CO2(g) + 7/2 CH4(g)", "electronic energy, and free energy at 200, 300 and 400 °C with each gas at 1 bar, in eV": {"rev-vdW-DF2": [-2.75, -5.83, -6.41, -6.97], "r²SCAN+rVV10": [-2.54, -5.63, -6.2, -6.77], "optB88-vdW": [-2.71, -5.79, -6.37, -6.93], "RPBE": [-3.05, -6.14, -6.71, -7.27]}, "agreement": "The functionals agree on the sign at 300 °C, where they differ by up to 0.51 eV, or 8% of its mean size."}, "Zn(C2H5)2": {"reaction": "Ni(s) + Zn(C2H5)2(g) → NiZn(s) + 3/2 C(s) + 5/2 CH4(g)", "electronic energy, and free energy at 200, 300 and 400 °C with each gas at 1 bar, in eV": {"rev-vdW-DF2": [-2.79, -3.54, -3.67, -3.81], "r²SCAN+rVV10": [-2.99, -3.74, -3.87, -4.01], "optB88-vdW": [-2.77, -3.52, -3.66, -3.79], "RPBE": [-2.32, -3.06, -3.2, -3.33]}, "agreement": "The functionals agree on the sign at 300 °C, where they differ by up to 0.67 eV, or 19% of its mean size."}}, "decomposition_in_the_gas": {"method": "Single points in Gaussian bases in our DFT code, on PBE0-D3(BJ) structures, for the single steps that a search with the learned potential OrbMol-v2 found likeliest. Saddles have transition-state theory's rates, and bonds that break without one a ceiling, from rejoining at every collision. The rates are for 10 Pa of the vapour in 100 Pa of N2, and are forward ones alone, so less is lost where the products rejoin. Surfaces, chains and routes of several steps aren't counted, and can be far faster. Against 5 measured rates of silanes' and aluminium alkyls' eliminations at high pressure, the rates were off by a mean factor of 18.1 in ωB97M-V, 19.8 in PBE0-D3(BJ) and 86.0 in r²SCAN-D4. As free-energy barriers, in ωB97M-V, 8 differences between them of over 0.2 eV (0.68 on average) were 29% off, and 100% had the right sign. So ωB97M-V missed our pass mark (tenfold, with differences under 50% off and 85% right in sign). No transition metal's rate was checked, nor the slowing at low pressure. These rates aren't in the simulation.", "Ni(acac)2": {"fastest_at_400_°C": "Ni(acac)2 → Ni(acac)(CH3) + CH3C(O)CHCO", "doubts": ["Some of these results are doubtful; see the notes after them."], "log10 of a ceiling on the calculated channels' forward rate per second at 200, 300 and 400 °C": {"ωB97M-V": [-10.2, -6.0, -3.0], "PBE0-D3(BJ)": [-9.4, -5.3, -2.4], "r²SCAN-D4": [-10.0, -4.3, -0.3], "ωB97M(2)": [-12.4, -6.2, -1.9], "CCSD(T)": [-10.5, -4.7, -0.6]}, "notes_on_the_results": {"doubts": ["The fastest channel, Ni(acac)2 → Ni(acac)(CH3) + CH3C(O)CHCO, needs a change of spin, so its real rate may be lower by many powers of ten.", "ωB97M-V's barrier of Ni(acac)2 → Ni(acac)(CH3) + CH3C(O)CHCO is 31 kJ/mol above CCSD(T)'s 192 (both electronic), so the main value is unsure."]}}, "Zn(C2H5)2": {"fastest_at_400_°C": "Zn(C2H5)2 → Zn(C2H5) + C2H5", "doubts": ["The total lacks Zn(C2H5)2 → Zn(CH3CH) + C2H6, which has no rate but may be faster."], "log10 of a ceiling on the calculated channels' forward rate per second at 200, 300 and 400 °C": {"ωB97M-V": [-8.5, -4.7, -1.7], "PBE0-D3(BJ)": [-8.0, -4.0, -0.7], "r²SCAN-D4": [-6.4, -2.9, 0.0], "ωB97M(2)": [-8.7, -5.0, -2.1], "CCSD(T)": [-8.4, -4.7, -2.1]}}}}, "simulated_growth": {"about": "Simulated every 25 °C. Growth is the metal's atoms a nm² in the last cycle, and counts from 0.15. It's unlimited, as in chemical vapour deposition, if it's over 30 or if a dose of the precursor by itself still deposits over a quarter as much after 200 to 1,900 s of it, on the shared steps, which lack any traps or routes that this cycle's add. That deposit may then still be changing, by tenfold or more. What one reactant deposits otherwise is named at about that share, and etching is a net loss of the metal. Such rates assume an endless supply of gas. Self-limited growth needn't be saturated, since the cycle may clear the residues that stop a reactant by itself. A window is where growth is self-limited, the metal's share of the deposit is within 9 at.% of the film's, the precursor doesn't go on depositing with its residues, and no foreign solid is named. One is named only if it's favoured at the end of every dose (in unlimited growth, of the precursor's), among the elements and the incomplete set of compounds, nearly all binary, that were calculated. The face also has to hold over one atom a nm² of each of its foreign elements, even if only in whole ligands, so a solid may be favoured within a window too. Of several, the one that gains most for each of its atoms is named, though another may be more stable. All four functionals put every checked deposition from a halide, a carbonyl or RuO4 too far uphill, by about half of its enthalpy's mean size, so a lack of growth, or etching, may be false even where they agree.", "doubt": "With no Hubbard U, rev-vdW-DF2 forms NiO from its elements with a static energy of -1.50 eV, 40% less in size than r²SCAN+rVV10's -2.51, so it may miss an oxide. The precursor's carbon has no sink in the model's main runs, so any that stays shuts the face, and limits the growth by assumption. A lack of deposition by the precursor alone, or a window's upper end, is therefore no sign that it's stable. In the other limit, if its carbon can also become graphite with no barrier, which may be too easy, the precursor alone first goes on depositing at 225 °C in rev-vdW-DF2. Only bare C atoms and chains become graphite, so any other fragments can jam the face, and delay that by over 100 K. Zn leaves as fast as its vapour pressure in the model allows at 50 to 175 °C in rev-vdW-DF2; 200 to 650 °C in r²SCAN+rVV10; 50 to 100 °C in optB88-vdW. That rate is an upper bound, and the pressure can be several powers of ten off, so any etching, onset or end of growth there is unsure.", "rev-vdW-DF2": {"outcomes": {"50 to 125 °C": "the cycles deposit an excess of the co-reactant's metal, with solid C favoured; the co-reactant by itself, from the clean face, goes on depositing its own metal", "150 to 650 °C": "no growth of Ni, with solid C favoured"}, "°C": [100, 150, 200, 250, 300, 350, 400], "Ni in a cycle": [0, 0, 0, 0, 0, 0, 0], "Zn in a cycle": [77, 0, 0, 0, 0, 0, 0], "Ni from the precursor alone, with no sink for its carbon": [0, 0, 0, 0, 0, 0, 0], "Ni from the precursor alone, if its residues can form solids, and its carbon graphite, with no barrier": [0, 0, 0.069, 2.1, 30, 280, 1900], "atoms from Zn(C2H5)2 alone, in one dose after a long exposure of the clean face": [61, 0, 0, 0, 0, 0, 0], "still_changing_in_the_last_cycle": "75 °C", "C left in broken ligands by its first dose": [9.5, 9.5, 9.4, 9.0, 9.5, 9.5, 9.5], "at_400_°C_where_the_cycles_give_no_growth": {"left_on_each_nm2": {"C2*": 4.7, "C*": 0.093}, "most_limiting_step": "C2H2* → C2H2(g), in the dose and purge of Zn(C2H5)2. Its barrier on the bare face is 2.83 eV. Made ten times faster both ways, it raises the growth a few cycles later from 0.0027 to 0.0065, the most of 38 tried that pile up no residue. Over the last 20 of 200 more cycles the mean growth is 0.0065 with that haste, and 0.0027 without."}}, "r²SCAN+rVV10": {"outcomes": {"50 to 625 °C": "the cycles deposit an excess of the co-reactant's metal, with solid C favoured; the co-reactant by itself, from the clean face, goes on depositing its own metal", "650 °C": "no growth of Ni, with solid C favoured"}, "°C": [100, 150, 200, 250, 300, 350, 400], "Ni in a cycle": [0, 0, 0, 0, 0, 0, 0], "Zn in a cycle": [1800, 13000, 53000, 160000, 440000, 1200000, 2700000], "Ni from the precursor alone, with no sink for its carbon": [0, 0, 0, 0, 0, 0, 0], "Ni from the precursor alone, if its residues can form solids, and its carbon graphite, with no barrier": [0, 0.014, 0.41, 8.4, 110, 990, 6300], "atoms from Zn(C2H5)2 alone, in one dose after a long exposure of the clean face": [1700, 13000, 53000, 160000, 440000, 1200000, 2700000], "C left in broken ligands by its first dose": [8.1, 9.5, 9.5, 9.5, 9.5, 9.5, 9.5]}, "optB88-vdW": {"outcomes": {"50 °C": "the cycles deposit an excess of the co-reactant's metal, with solid C favoured; the co-reactant by itself, from the clean face, goes on depositing its own metal", "75 to 650 °C": "no growth of Ni, with solid C favoured"}, "°C": [100, 150, 200, 250, 300, 350, 400], "Ni in a cycle": [0, 0, 0, 0, 0, 0.0065, 0.0085], "Ni from the precursor alone, with no sink for its carbon": [0, 0, 0, 0, 0, 0, 0], "Ni from the precursor alone, if its residues can form solids, and its carbon graphite, with no barrier": [0, 0.018, 0.35, 8.0, 100, 850, 5300], "still_changing_in_the_last_cycle": "50 to 75 °C", "C left in broken ligands by its first dose": [9.7, 9.5, 9.4, 9.4, 9.5, 9.5, 9.5], "at_400_°C_where_the_cycles_give_no_growth": {"left_on_each_nm2": {"C2*": 4.7, "C*": 0.14}, "most_limiting_step": "C2H2* → C2H2(g), in the dose and purge of Zn(C2H5)2. Its barrier on the bare face is 2.65 eV. Made ten times faster both ways, it raises the growth a few cycles later from 0.0085 to 0.024, the most of 46 tried that pile up no residue. Over the last 20 of 200 more cycles the mean growth is 0.024 with that haste, and 0.0085 without."}}, "RPBE": {"outcomes": {"50 to 650 °C": "no growth of Ni, with solid C favoured"}, "°C": [100, 150, 200, 250, 300, 350, 400], "Ni in a cycle": [0, 0, 0, 0, 0, 0, 0], "Ni from the precursor alone, with no sink for its carbon": [0, 0, 0, 0, 0, 0, 0], "Ni from the precursor alone, if its residues can form solids, and its carbon graphite, with no barrier": [0, 0, 0, 0, 0, 0, 0], "C left in broken ligands by its first dose": [0, 0, 0, 0, 0, 0, 0], "at_400_°C_where_the_cycles_give_no_growth": {"left_on_each_nm2": {"C2*": 2.3, "C*": 0.053}}}, "rev-vdW-DF2, if every adsorbate crowds every other": {"50 to 225 °C": "no growth of Ni, with solid C favoured", "250 to 300 °C": "self-limited growth, with solid C favoured", "325 to 650 °C": "no growth of Ni, with solid C favoured"}}, "one_simulated_cycle": {"about": "Cycle 3 of rev-vdW-DF2's simulation at 400 °C, on each nm². Only the largest amounts are given.", "doses": [{"dose": "Ni(acac)2", "gases_given_off_less_taken_up": {"H2(g)": 0.02, "CO(g)": 0.0074}, "left_after_its_purge": {"C2*": 4.7, "C*": 0.093}}, {"dose": "Zn(C2H5)2", "gases_given_off_less_taken_up": {"C2H4(g)": 8200000, "H2(g)": 4300000, "Zn(g)": 4200000, "Zn(C2H5)2(g)": -4200000, "C2H2(g)": 160000, "C2H6(g)": 38000, "CH4(g)": 7.1}, "left_after_its_purge": {"C2*": 4.7, "C*": 0.093}}]}, "simulated_window_up_to_400_°C": {"rev-vdW-DF2": "none", "r²SCAN+rVV10": "none", "optB88-vdW": "none", "RPBE": "none", "agreement": "No functional has one.", "rev-vdW-DF2, if every adsorbate crowds every other": "none"}}